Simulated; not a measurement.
{"formula": "Sr2LaIrO6", "space_group": "P2_1/c", "property": "magnetic ground state among collinear orders", "method": {"name": "r²SCAN", "program": "dft", "known_error": "On oxides and halides that come out as metals without a U in our tests, it told rightly whether a magnet has a net moment or is an antiferromagnet in 25 of 44, and gave moments to 32 of 38 that have no magnetic order. Its competing phases and elements may have used any of our builds. Put on one zero, their energies agreed within 0.13 meV per atom in nine of ten, but about one magnetic run in fifty ended in another state."}, "notes": ["The moments are spins alone, and a site's is that within a sphere whose radius is about 0.4 of its atom's shortest bond. That holds only a third to three quarters of a 4d or 5d ion's spin.", "A label such as O1 counts that element's sites, in the structure's order.", "The values with spin–orbit coupling rest on a further run, with no atom moved and the spins started along c. All the others leave it out.", "Without a U, r²SCAN can turn an insulating oxide or halide with moments into a metal.", "The magnetic orders were compared without spin–orbit coupling, which is strong on Ir, and can change which is lowest.", "r²SCAN can give a metal moments that are too large, or that the real one lacks, and can choose the wrong order."], "caution": "Some of these results are doubtful; see the notes after them.", "values": {"magnetic_order": "ferromagnetic", "kind_of_order_is_decided_in_this_method": true, "net_moment_μB_per_formula_unit": 2.0, "magnetisation_T": 0.16, "site_moments_μB": {"Ir": 0.88, "O1": 0.12, "O2": 0.12, "O3": 0.09}, "spin_polarisation_at_fermi_level_percent": -100, "whole_band_gap_of_the_insulating_spin_eV": 3.16, "with_spin_orbit": {"sizes_of_spin_moments_μB": {"Ir": 0.76}, "net_spin_moment_μB_per_formula_unit": 1.74}, "without_it_on_the_same_k_points": {"sizes_of_spin_moments_μB": {"Ir": 0.88}, "net_spin_moment_μB_per_formula_unit": 2.0}, "list_of_orders": [{"order": "parallel spins", "energy_meV_per_magnetic_atom": 0}, {"order": "spins opposed in 1/6 of the Ir–Ir pairs at 5.88 Å, half at 5.97 Å and none at 5.99 Å", "energy_meV_per_magnetic_atom": 8.9}, {"order": "spins opposed in 1/3 of the Ir–Ir pairs at 5.88 Å, half at 5.97 Å and none at 5.99 Å", "energy_meV_per_magnetic_atom": 12.6}, {"order": "spins opposed in 1/3 of the Ir–Ir pairs at 5.88 Å, all at 5.97 Å and none at 5.99 Å", "energy_meV_per_magnetic_atom": 17.1}, {"order": "spins opposed in all of the Ir–Ir pairs at 5.88 Å, none at 5.97 Å and none at 5.99 Å", "energy_meV_per_magnetic_atom": 18.4}]}, "structure": {"cell": {"a": 5.883, "b": 5.994, "c": 10.114, "beta": 124.29}, "sites": [["Sr", "4e", 0.2676, 0.0473, 0.7526], ["La", "2a", 0, 0, 0], ["Ir", "2d", 0.5, 0, 0.5], ["O", "4e", 0.1835, 0.0284, 0.2761], ["O", "4e", 0.279, 0.6878, 0.0463], ["O", "4e", 0.3702, 0.2296, 0.0528]], "relaxed_in": "r²SCAN", "starting_structure": "a calculated one from the Alexandria database"}, "ground_state": {"method": "r²SCAN", "program": "dft", "energy_above_hull_meV_per_atom": 34}, "notes_on_the_results": {"notes": ["By their coarse meshes of k-points, the list's energies can be several meV off.", "The polarisation is averaged over about 0.1 eV, and is negative since it favours the minority spin.", "This is the lowest state found from ten collinear starts. The list's distances and energies, per Ir, are from rougher runs with fewer k-points, on the structure relaxed from parallel spins. With the two compared states relaxed and with the full k-points, the best other state of short period (spins opposed in 1/3 of the pairs at 5.88 Å, all at 5.97 Å and none at 5.99 Å) lies 12.2 meV per Ir higher. An order that turns over less often, as with two layers up and two down, or unevenly, as with one spin in four, lies closer to parallel spins, at +8.3 meV per Ir with the full k-points, but isn't counted as the best other state. At least one more order whose period is longer than the shortest in its direction lies closer too, and isn't counted either. The list leaves out further states, from +17.4 up.", "It is a half-metal, with its gap in the majority spin.", "By the formula's charges, its Ir has four 5d electrons, and in an octahedron spin–orbit coupling usually leaves such an ion with no moment (J = 0). So the real crystal may well have no moments on Ir, and no order of them. In our tests K₂OsBr₆ and Ba₂YIrO₆ kept their moments even with the coupling, though both are really non-magnetic (Warzanowski et al., doi:10.1103/PhysRevB.108.125120, 2023; and Hammerath et al., arXiv:1707.06027, 2017)."]}}